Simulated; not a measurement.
{"conductor": "Rh (fcc)", "boundary": "Σ21 (541)[-111] symmetric tilt boundary", "disorientation_deg": 21.8, "series": ["The resistance of grain boundaries in Rh (fcc): symmetric tilt about [-111]", "The resistance of the Σ21 (541)[-111] symmetric tilt boundary in cubic conductors"], "method": "Landauer transmission at zero bias between two semi-infinite perfect crystals, from plane-wave PAW DFT in our DFT code, in r²SCAN, PBEsol and LAK (the meta-GGA of Lebeda, Aschebrock and Kümmel), all on one structure. The junction's potential comes from a slab of 164 atoms, with about 15 Å or more of each crystal, k-points that span 38 Å or more, a Gaussian smearing of 0.1 eV and no search for lower electronic states. The program then solved that slab again with Fermi–Dirac occupations at 300 K, on k-points that it chose for an error of 1% in the resistance (102 inequivalent ones in r²SCAN, where the table of runs counts the first run's). Each crystal's potential comes from a bulk run of its own. The plane waves fade out smoothly around 450 eV in r²SCAN, 360 eV in PBEsol and 570 eV in LAK. The conductance per area, G, is averaged over the electrons' energies at 300 K, with the atoms at rest, and is summed over 398 inequivalent k-points in r²SCAN, which the program refined. With G₁ and G₂ the perfect crystals' ballistic conductances, the specific resistance is 1/G − (1/G₁ + 1/G₂)/2, a formula that takes the arriving electrons' directions to be randomised. 1 fΩ m² is 10⁻¹⁵ Ω m².", "structure_found_by": "The clean boundary is flat, ordered and at 0 K. 735 trials on interatomic potentials, ranked by the learned potential PET-MAD, proposed its forms. r²SCAN relaxed the best in a periodic bicrystal, whose boundaries are about 12 Å apart, and this is the lowest that ended soundly, or the simplest that ties with it. It was then set between two perfect crystals at r²SCAN's lattice, which were held at the offset of that bicrystal's grains, and r²SCAN relaxed the 19 Å between them again, in a slab with about 7 Å or more of each.", "tests": "On 15 ordered grain boundaries in 11 conductors, 25 Å of each crystal in the slab changed the resistance by at most 0.5%. Relaxing a region about 10 Å thicker around each of those boundaries changed its resistance by at most 2%. As a second code, SIESTA with TBtrans repeated 200 of our smaller ordered boundaries in PBEsol, on the same structures and by the same formula. Of those, 95 had a guest, and 183 were drawn at random. It gave no result on 2 more. Our DFT code's whole resistance differed from SIESTA's by a median 1.3%, and by at most 20%.", "lab_check": "This method missed its lab check. As a share of what measured polycrystals show for each boundary crossed, which is itself uncertain by up to twofold, the median resistance of clean coincidence boundaries was about 90% in Al, 20% in Cu and 20% in Ni. Against less certain measurements it was about 50% in Au and 80% in Mo. Aluminium's coherent twin resisted 9 times as much as in its one measurement, in each of two programs. Earlier studies by this method missed too, as real boundaries in bulk metals resisted more than the calculated ones.", "doubts": ["Some of these results are doubtful; see the notes after them."], "results": {"r²SCAN": {"specific_resistance_fOhm_m2": 0.307, "conductance_per_fOhm_m2": 1.354, "perfect_crystal's_ballistic_conductance_per_fOhm_m2": 2.32, "percent_of_channels_reflected": 41.6, "program's_estimate_of_the_k_sum's_error_in_the_conductance_percent": 0.8}, "PBEsol": {"specific_resistance_fOhm_m2": 0.314, "conductance_per_fOhm_m2": 1.335, "perfect_crystal's_ballistic_conductance_per_fOhm_m2": 2.3, "percent_of_channels_reflected": 42.0, "program's_estimate_of_the_k_sum's_error_in_the_conductance_percent": 0.9}, "LAK": {"specific_resistance_fOhm_m2": 0.298, "conductance_per_fOhm_m2": 1.378, "perfect_crystal's_ballistic_conductance_per_fOhm_m2": 2.34, "percent_of_channels_reflected": 41.1, "program's_estimate_of_the_k_sum's_error_in_the_conductance_percent": 0.8}}, "range_across_methods_as_percent_of_their_mean": 5.4, "resistivity_that_one_such_boundary_across_a_line_every_10_nm_would_add_uOhm_cm": {"r²SCAN": 3.07, "PBEsol": 3.14, "LAK": 2.98}, "copper_calculated_likewise": {"boundary": "Σ21 (541)[-111] symmetric tilt boundary", "specific_resistance_fOhm_m2": {"r²SCAN": 0.115, "PBEsol": 0.114, "LAK": 0.118}, "this_boundary's_over_that": {"r²SCAN": 2.7, "PBEsol": 2.8, "LAK": 2.5}}, "the_boundary": {"about": "In r²SCAN, for the clean boundary in the periodic bicrystal. A bond joins atoms within 3.24 Å. An atom is disturbed if its neighbours lie, as a root mean square, over a tenth of the shortest bond from their places in either grain.", "lattice_constants_A": [3.801, 3.801, 3.801], "energy_J_m2": 1.538, "excess_volume_A3_per_A2": 0.32, "repeat's_area_A2": 46.8, "the_boundary's_plane_is": "a mirror", "disturbed_atoms_per_nm2": 34.2, "net_bonds_missing_per_nm2": 15.0, "shortest_distances_A": {"bicrystal": {"Rh–Rh": 2.34}, "bulk": {"Rh–Rh": 2.69}}}, "its_electrons": {"method": "r²SCAN", "percent_reflected_at_0.15_eV_below_the_Fermi_level_at_it_and_0.15_eV_above": [42, 42, 42], "least_and_most_Bader_charge_e": {"between_the_crystals": {"Rh": [-0.03, 0.01]}, "in_the_lower_crystal": {"Rh": 0.0}}}, "structure": {"repeat_in_the_plane_A": [[6.5829, 0.0, 0.0], [0.0, 7.1103, 0.0]], "lower_crystal": {"fills_the_heights_below_A": 3.093, "vectors_A": [[-6.5829, 0.0, 0.0], [0.0, -7.1103, 0.0], [-2.1943, 1.5236, 0.2932]], "atoms_A": [["Rh", 3.291, 0.0, 6.172]]}, "atoms_between_A": [["Rh", 5.485, 6.102, 3.232], ["Rh", 3.288, 0.515, 3.514], ["Rh", 1.094, 2.037, 3.834], ["Rh", 5.48, 3.555, 4.128], ["Rh", 3.285, 5.08, 4.406], ["Rh", 1.092, 6.608, 4.69], ["Rh", 5.488, 1.021, 5.016], ["Rh", 3.292, 2.545, 5.296], ["Rh", 1.087, 4.064, 5.578], ["Rh", 5.484, 5.596, 5.862], ["Rh", 3.294, 0.009, 6.125], ["Rh", 1.103, 1.535, 6.482], ["Rh", 5.481, 3.052, 6.774], ["Rh", 3.283, 4.572, 7.035], ["Rh", 1.094, 6.106, 7.305], ["Rh", 5.497, 0.525, 7.671], ["Rh", 3.296, 2.033, 7.944], ["Rh", 1.082, 3.541, 8.236], ["Rh", 5.471, 5.099, 8.499], ["Rh", 3.291, 6.64, 8.722], ["Rh", 1.114, 1.021, 9.162], ["Rh", 5.486, 2.512, 9.449], ["Rh", 3.273, 4.03, 9.652], ["Rh", 1.073, 5.596, 9.866], ["Rh", 5.562, 0.044, 10.411], ["Rh", 3.311, 1.526, 10.674], ["Rh", 1.071, 2.976, 10.964], ["Rh", 5.465, 4.571, 11.076], ["Rh", 3.291, 6.105, 11.173], ["Rh", 5.461, 2.023, 12.344], ["Rh", 3.298, 3.622, 12.344], ["Rh", 1.094, 5.187, 12.344], ["Rh", 1.233, 0.655, 12.344], ["Rh", 3.291, 6.105, 13.515], ["Rh", 5.465, 4.571, 13.612], ["Rh", 1.071, 2.976, 13.724], ["Rh", 3.311, 1.526, 14.014], ["Rh", 5.562, 0.044, 14.277], ["Rh", 1.073, 5.596, 14.822], ["Rh", 3.273, 4.03, 15.036], ["Rh", 5.486, 2.512, 15.238], ["Rh", 1.114, 1.021, 15.525], ["Rh", 3.291, 6.64, 15.966], ["Rh", 5.471, 5.099, 16.189], ["Rh", 1.082, 3.541, 16.451], ["Rh", 3.296, 2.033, 16.743], ["Rh", 5.497, 0.525, 17.016], ["Rh", 1.094, 6.106, 17.382], ["Rh", 3.283, 4.572, 17.652], ["Rh", 5.481, 3.052, 17.914], ["Rh", 1.103, 1.535, 18.205], ["Rh", 3.294, 0.009, 18.562], ["Rh", 5.484, 5.596, 18.825], ["Rh", 1.087, 4.064, 19.11], ["Rh", 3.292, 2.545, 19.391], ["Rh", 5.488, 1.021, 19.672], ["Rh", 1.092, 6.608, 19.998], ["Rh", 3.285, 5.08, 20.281], ["Rh", 5.48, 3.555, 20.559], ["Rh", 1.094, 2.037, 20.854], ["Rh", 3.288, 0.515, 21.173], ["Rh", 5.485, 6.102, 21.455]], "upper_crystal": {"fills_the_heights_above_A": 21.594, "vectors_A": [[6.5829, 0.0, 0.0], [0.0, 7.1103, 0.0], [2.1943, -1.5236, 0.2932]], "atoms_A": [["Rh", 3.291, 0.0, 18.516]]}}, "notes_on_the_results": {"doubts": ["Few or none of the search's random starts led straight to this form, so a lower one may well exist."]}, "run_times": ["r²SCAN relaxation between two leads, in our DFT code (110 atoms): 18 s on one H200.", "r²SCAN transmission in our DFT code (164 atoms): 398 s on one H200.", "PBEsol transmission in our DFT code (164 atoms): 337 s on one H200.", "LAK transmission in our DFT code (164 atoms): 1,257 s on one H200."]}